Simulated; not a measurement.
{"formula": "CaMgPtSn", "space_group": "Amm2", "property": "Bader charges", "method": {"name": "r²SCAN, with Bader's analysis of the density", "program": "our DFT code", "known_error": "In our tests on over 100 crystals, our DFT code's and VASP's mean charges of an element differed by 0.01 e in the median, and by about 0.3 e at most, in perchlorates, where our DFT code's match a calculation with all the electrons."}, "notes": ["Sites are numbered by element in the order of the structure's list, and are given only where an element's atoms differ by 0.05 e or more.", "A Bader charge is not an oxidation state: in a salt it's usually smaller, and in an alloy it also counts how the atoms share the space.", "Our own script averages the atoms' charges, and gives any maximum of the density on a bond between two like atoms of a non-metal or metalloid to those atoms.", "Electrons between the atoms, as in an electride, count as an atom's unless the density has a maximum there.", "The values leave out spin–orbit coupling."], "values": {"mean_charges_e": {"Ca": 1.38, "Mg": 1.46, "Pt": -2.37, "Sn": -0.46}, "charges_of_unlike_sites_e": {"Pt1": -2.71, "Pt2": -2.04}, "mean_basin_volumes_Å3": {"Ca": 14.6, "Mg": 7.8, "Pt": 35.8, "Sn": 31.3}}, "structure": {"cell": {"a": 7.894, "b": 4.355, "c": 10.407}, "sites": [["Ca", "2a", 0, 0, 0], ["Ca", "2b", 0.5, 0, 0.1296], ["Mg", "4c", 0.1956, 0, 0.7183], ["Pt", "2a", 0, 0, 0.2805], ["Pt", "2b", 0.5, 0, 0.8466], ["Sn", "4c", 0.2998, 0, 0.4153]], "relaxed_in": "r²SCAN", "starting_structure": "a calculated one from the Open Quantum Materials Database"}, "ground_state": {"method": "r²SCAN", "program": "our DFT code", "energy_above_hull_meV_per_atom": 31, "magnetic_order": "none"}, "notes_on_the_results": {"notes": ["The remaining notes are on the crystal's structure and ground state.", "The crystal lies 31 meV per atom above another structure of this formula, one from OQMD in space group Cmc2_1."]}, "run_times": {"this_property": ["Our DFT code, r²SCAN single point with Bader charges (8 atoms, 540 k-points): 58 s on 4 vCPUs (Intel Xeon)."]}}